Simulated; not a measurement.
{"formula": "Na3Si17", "space_group": "Fd-3m", "property": "plasma frequency and Fermi velocity", "method": {"name": "r²SCAN", "program": "The DFT code and BoltzTraP2 26.3.1", "known_error": "In our tests on 28 metals, its plasma frequencies missed the measured ones by 13% in the median and were mostly too high, most of all in the magnets Fe and FeSn, at 1.7 and 2.6 times the measured."}, "notes": ["BoltzTraP2 interpolated the bands from 1330 irreducible k-points. The sums over the Fermi surface are at 300 K, without spin–orbit coupling. The plasma frequency is Drude's, unscreened. All electrons are taken to have one mean free path λ, which isn't calculated. Correlations that make electrons heavier are left out."], "structure": {"origin_choice": 2, "cell": {"a": 14.716}, "sites": [["Na", "8a", 0.125, 0.125, 0.125], ["Na", "16d", 0.5, 0.5, 0.5], ["Si", "8b", 0.375, 0.375, 0.375], ["Si", "32e", 0.2821, 0.2821, 0.2821], ["Si", "96g", 0.0674, 0.0674, 0.8712]], "relaxed_in": "r²SCAN", "starting_structure": "a measured one from the Crystallography Open Database"}, "values": {"plasma_frequency_eV": 2.73, "rms_fermi_velocity_1e5_m_per_s": 4.55, "resistivity_times_mean_free_path_1e-16_ohm_m2": 32.0}, "ground_state": {"method": "r²SCAN", "program": "dft", "energy_above_hull_meV_per_atom": 21, "magnetic_order": "none"}, "notes_on_the_results": {"notes": ["On their own k-mesh, these sums have 0.27 states per eV and atom at the Fermi level.", "The remaining notes are on the crystal's structure and ground state.", "The ground state's Fermi level lies about 0.8 eV above a gap of about 1.0 eV, with 6 electrons between them for every 40 atoms."]}, "run_times": {"this_property": ["r²SCAN single point with band energies, 14 runs (40 atoms, 4×4×4 k-mesh): from 12 s (bands at 10 k-points) to 2.4 min (bands at 665 k-points) on 16 vCPUs (AMD EPYC), summing to 16 min.", "BoltzTraP2, band interpolation and Boltzmann transport, 7 runs (40 atoms): from 3 s (7 bands, 20 irreducible k-points) to 37 s (8 bands, 1,330 irreducible k-points) on 4 vCPUs (AMD EPYC), summing to 71 s.", "Together these used 4.5 vCPU-hours."]}}